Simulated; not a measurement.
{"formula": "Na5Hf2F13", "space_group": "C2/m", "property": "point defect", "of": {"defect": "Na vacancy", "site": ["Na", "4i", 0.164, 0, 0.4278]}, "method": {"name": "r²SCAN supercell at one k-point, searched from several starting structures in PBEsol, corrected for its size, and set against HSE06's band edges", "program": "VASP 6.6.1, with our DFT code for the band edges and the permittivity, and pydefect 0.10.1 for the correction", "known_error": "This sort of defect wasn't checked systematically, but donors' levels deeper than 0.1 eV were 0.4 eV from measured ones on average, and anion vacancies' 0.6 eV, and localised holes were up to 0.8 eV too deep; formation energies were 0.5 eV off for Schottky and Frenkel pairs, nearly all in halides, and a like calculation of neutral oxygen vacancies was 0.8 eV off."}, "notes": ["The remaining notes are on the crystal's structure and ground state.", "The gap of a halide in r²SCAN is typically 25 to 35% too narrow, by our tests."], "caution": "Some of these results are doubtful; see the notes after them.", "values": {"host_band_gap_eV": 9.02, "stable_charges": [0, -1], "further_charges_may_be_stable": true, "transition_levels": [{"charges": "0/-1", "above_valence_band_eV": 2.77, "below_conduction_band_eV": 6.25, "kind": "hole localised at the defect"}], "formation_energy_with_fermi_level_at_valence_band_top_eV": {"0": 0.83, "-1": 3.6}, "formation_energy_with_fermi_level_in_mid_gap_eV": -0.91, "growth_for_these_energies": {"favours_the_defect": "most", "chemical_potentials_from_elements_at_0_K_eV": {"Na": -5.08}, "in_equilibrium_with": ["F₂ gas at 1000 K and 1 bar", "solid Na₇Hf₆F₃₁ (structure by analogy)"]}, "opposite_growth": {"chemical_potentials_from_elements_at_0_K_eV": {"Na": -0.58}, "in_equilibrium_with": ["elemental Hf", "solid NaF from the Materials Project"], "adds_to_formation_energy_eV": 4.51}, "unpaired_electrons": {"0": 1, "-1": 0}, "capture_of_a_carrier": {"charge_before": 0, "captures": "electron", "zero_phonon_line_eV": 6.25, "relaxation_energy_eV": 3.02, "mean_phonon_energy_meV": 49, "huang_rhys_factor": 61.1, "classical_barrier_to_nonradiative_capture_eV": 0.86, "emission_peak_if_radiative_eV": 3.23, "emission_width_at_300_K_eV": 1.06}}, "structure": {"cell": {"a": 11.526, "b": 5.476, "c": 8.376, "beta": 97.25}, "sites": [["Na", "2a", 0, 0, 0], ["Na", "4i", 0.164, 0, 0.4278], ["Na", "4i", 0.2777, 0, 0.8456], ["Hf", "4i", 0.4268, 0, 0.2558], ["F", "2d", 0, 0.5, 0.5], ["F", "8j", 0.0619, 0.2618, 0.2498], ["F", "8j", 0.1337, 0.2741, 0.9303], ["F", "8j", 0.1814, 0.2624, 0.6429]], "relaxed_in": "r²SCAN", "starting_structure": "a measured one from the Crystallography Open Database"}, "ground_state": {"method": "r²SCAN", "program": "our DFT code", "energy_above_hull_meV_per_atom": 0, "magnetic_order": "none"}, "notes_on_the_results": {"notes": ["Charges from +1 to −1 were calculated, in a supercell of 60 atoms whose images lie 9.9 Å apart. There, at one mean-value k-point, away from Γ, VASP relaxed ten defect structures with PBEsol, and then, with r²SCAN, the best at each charge that the defect held. A relaxation stops, often at its first step in the second functional, once it is predicted to gain under 4 meV more in the first or 8 meV in the second, and that gain is counted. One that runs out of steps may have up to 50 meV left. The size correction (after Kumagai and Oba) uses a static permittivity of 5.8 to 6.8 by axis. Of three sites it is on the one that is lowest at a charge of −1, by 0.18 and 0.28 eV in PBEsol. Its other charges were started only there, and on another site its levels may differ.", "Aligned by the mean electrostatic potential, HSE06's valence-band top lies 1.06 eV below r²SCAN's, and its conduction-band bottom 0.36 eV above r²SCAN's, whose gap is 7.60 eV with the supercell's settings. These values leave out spin–orbit coupling, which hardly changes the ground state's gap. Unless it is said below, a deep level stays put while those edges move, so its depth changes by that edge's shift.", "At the level (0/−1) the hole is localised on a pair of F that were 2.49 Å apart. Its energy is taken from the orbital that it empties, in the distorted cell with that orbital filled, since r²SCAN would spread it out, and moves with the valence-band top from r²SCAN to HSE06. It isn't known whether the defect can turn positive, since no starting structure put a second hole into the first one's distortion.", "At a charge of −1, its 6 nearest F (at first 2.28 to 2.34 Å away) move about 0.2 Å outwards. At a charge of 0 the defect has the localised hole. It is shared by two F, which close from 2.49 to 1.95 Å and hold 64% and 35% of its orbital.", "At a charge of 0 the defect can capture an electron from the conduction-band bottom, which frees 6.25 eV. The atoms then move, by 6.0 amu^½ Å in mass-weighted distance, and give 3.02 eV to phonons, so the emission peaks at 3.23 eV. Of that relaxation, 0.70 eV is the correction for the cell's size, mostly for the ions' polarisation beyond it. The motion and its forces are only those within the cell. By the forces that set off that motion, the phonons' mean energy is 49 meV, and so the Huang–Rhys factor is 61. That makes the band 0.91 eV wide at half its height in the cold, and 1.06 eV at 300 K. The two states' parabolas cross 0.86 eV up, which is the classical barrier to capture without light. Any error in HSE06's gap passes into these energies. Stiff modes rule the phonons' mean energy, so the Huang–Rhys factor is a lower bound. The electron is taken from its band's edge, though by this method it first traps itself in this crystal, by 1.27 eV, which would lower the zero-phonon line by as much. In our tests in GaN, this method's emission peaks were 0.15 to 0.9 eV too low.", "By this method a hole also traps itself in the perfect crystal, by 1.98 eV, so no more than the rest of its depth binds it to the defect.", "With the Fermi level at the valence-band top, the formation energy is 2.65 eV at a charge of +1. By these runs that charge is never stable, and in a larger cell the defect may not keep it.", "F₂ is taken as no richer than at 1000 K and 1 bar, and all else is at 0 K. With the Fermi level less than 5.42 eV below the conduction-band bottom its energy is below zero, so it would form until it had pushed the Fermi level back.", "HSE06 often makes so wide a gap too narrow, by a few tenths of an eV or, in the widest, by over 2 eV, so levels may lie further from one edge or both than is given, and one just inside the true gap may be missed. The edges' error also passes into the formation energies of charged states, and of those with a shallow or localised carrier."]}, "run_times": {"this_property": ["Our DFT code, r²SCAN single point (20 atoms, 36 k-points): 10 s on 4 vCPUs (Intel Xeon).", "Our DFT code, HSE06 single point with band energies (20 atoms, 30 k-points, bands at 2 k-points): 86 s on 16 vCPUs (Intel Xeon).", "Our DFT code, r²SCAN single point with band energies (20 atoms, 72 k-points, bands at 4 k-points): 13 s on 4 vCPUs (Intel Xeon).", "Our DFT code, r²SCAN DFPT Γ-point phonons, permittivity and Born charges with their ground state (20 atoms, 36 k-points, further k-points of its own for the field's response): 45 s on 16 vCPUs (Intel Xeon).", "pydefect, finite-size charge corrections, 16 runs: 1 to 3 s each on 4 vCPUs (AMD EPYC), summing to 35 s.", "Its runs, timed or not, include those on the perfect crystal, and any on an element, but not those behind its hull of competing phases."]}}